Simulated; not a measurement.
{"formula": "Mg2CoNiAs2", "space_group": "Ibam", "property": "altermagnetism and spin splitting", "method": {"name": "r²SCAN", "program": "dft", "known_error": "Its classing of a given order agreed with a second analysis for all 137 antiferromagnets in our tests, so it is as sure as the calculated order and structure."}, "notes": ["The remaining notes are on the crystal's structure and ground state.", "r²SCAN puts the magnetic metals Cr, Fe and Co too low in energy beside many of their compounds, so one that has been made can seem unstable, most of all where that element is among its competing phases.", "r²SCAN can give a metal moments that are too large, or that the real one lacks, and can choose the wrong order."], "structure": {"cell": {"a": 5.545, "b": 11.993, "c": 5.566}, "sites": [["Mg", "8j", 0.2458, 0.3435, 0], ["Co", "4a", 0, 0, 0.25], ["Ni", "4b", 0.5, 0, 0.25], ["As", "8j", 0.2428, 0.1188, 0]], "relaxed_in": "r²SCAN", "starting_structure": "a calculated one from the Alexandria database"}, "values": {"is_altermagnet": false, "largest_spin_moment_within_a_sphere_μB": 1.29}, "ground_state": {"method": "r²SCAN", "program": "dft", "energy_above_hull_meV_per_atom": 65, "magnetic_order": "antiferromagnetic"}, "notes_on_the_results": {"notes": ["In the calculated order, spins are parallel out to 6.20 Å, and opposed in all of the Co–Co pairs at 6.61 Å and in all at 7.17 Å. The real crystal's pattern can be another.", "It isn't an altermagnet, since a translation takes one spin's atoms to the other's, which makes the two spins' bands the same at every k-point. None of the orders that were searched is one."]}}